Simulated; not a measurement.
{"formula": "CaScAu2", "space_group": "P4/mmm", "property": "optical response and colour of a metal", "method": {"name": "r²SCAN", "program": "dft", "known_error": "In our tests on 21 metals, its reflectance near 633 nm missed the measured one by 4 percentage points in the median, but by 19 to 28 in copper, TiN and AuAl₂, and in an earlier test by 38 in VN."}, "notes": ["The spectrum is that of independent particles, without local fields or spin–orbit coupling. The free electrons' damping isn't calculated, but taken as 0.1 eV. The transitions between bands are smeared by 0.1 eV, and their lifetimes, which would smooth peaks and dips, are left out.", "A reflectance is a flat surface's at normal incidence, and the colour is that of its mirror reflection in daylight. They and ε are means over polarisations. The film is free-standing and has that mean ε, and the sunlight is AM1.5G. The sphere is far smaller than the wavelength, and a value for a range is a mean over photon energy. The dip is the lowest clear local minimum from 390 to 750 nm, and its place is only rough.", "r²SCAN puts the filled d bands of Au too high, so any transitions from them begin too low, in a true metal by some tenths of an eV.", "The lowest plasmon is taken as the first energy at which ε₁ rises through zero with an ε₂ under 2, or under 5 if that zero is sharp. The strongest peak of energy loss can lie far higher."], "values": {"unscreened_plasma_energy_of_free_electrons_eV": 6.1, "least_unscreened_plasma_energy_over_polarisations_eV": 5.78, "polarisation_of_plasmon_and_onset": "along c", "lowest_plasmon_eV": 2.03, "interband_onset_eV": null, "width_of_clear_window_above_plasmon_eV": 0.0, "reflectance_percent": {"450 nm": 37, "550 nm": 32, "633 nm": 46, "650 nm": 53}, "permittivity_at_633_nm": {"ε1": -2.6, "ε2": 4.3}, "dip_in_reflectance": {"wavelength_nm": 520, "reflectance_percent": 31}, "interband_ε2": {"0.5 eV": 31, "0.75 eV": 20, "1 eV": 12, "1.25 eV": 7.8, "1.5 eV": 5.4, "2 eV": 4.0, "3 eV": 8.6, "5 eV": 5.3}, "plasmonic_quality_−ε1/ε2_at_633_nm": 0.6, "colour_CIELAB": {"L*": 65, "a*": 11, "b*": -3, "C*": 11}, "sunlight_absorbed_by_an_opaque_piece_percent": 37, "daylight_through_a_10_nm_film_percent": 56, "width_of_hyperbolic_range_eV": 0.0, "absorption_of_a_small_sphere_in_water_um2_per_um3": {"400 to 700 nm": 29, "700 to 1350 nm": 6.7}, "mean_interband_ε2_from_800_to_2500_nm": 14}, "structure": {"cell": {"a": 4.97, "c": 3.4}, "sites": [["Ca", "1a", 0, 0, 0], ["Sc", "1c", 0.5, 0.5, 0], ["Au", "2e", 0, 0.5, 0.5]], "relaxed_in": "r²SCAN", "starting_structure": "a calculated one from the Alexandria database"}, "ground_state": {"method": "r²SCAN", "program": "dft", "energy_above_hull_meV_per_atom": 62, "magnetic_order": "none"}, "notes_on_the_results": {"notes": ["The free electrons' plasma energy is 6.10 eV (5.8 across c and 6.7 along c). The plasmon is given for light polarised along c, where the crystal conducts best. With the transitions between bands, the lowest plasmon lies at 2.03 eV, where that polarisation's ε₁ rises through zero and ε₂, with the free electrons' part, is 4.0. With such a loss a zero counts only if its width is under a fifth of its energy, and this one's width is 0.40 eV. By axis, the lowest plasmons are: none under 8 eV (a zero at 2.23 eV is too damped) across c and 2.03 eV along c.", "Up to 8 eV, the mean ε₂ of the transitions between bands has local peaks of 8.8 at 2.9 eV and 6.9 at 5.6 eV. For light polarised along c, the ε₂ of the transitions between bands is already over 1 at 0.3 eV, the lowest energy that is looked at, so no onset is given. It is over 1 at the plasmon, so no clear window, in which it would stay under 1, opens there.", "At 633 nm, by axis, ε is −3.2 + 4.7i across c and −1.4 + 3.5i along c. Depending on the polarisation, it reflects 50% across c and 37% along c, a contrast of 13 points.", "Between 0.5 and 5 eV, a small sphere of it in water absorbs with its most prominent peak at 1.88 eV, where its cross-section for each volume is 48 μm² per μm³ and ε is −3.1 + 3.1i for the polarisation that absorbs most. By 5 eV that cross-section has risen further, to 60. The sphere's plasmon needs ε₁ near −3.5 and a small ε₂.", "From 3.01 eV to 4.41 eV, ε₁ is negative for one polarisation and positive for another, and that is the widest of several such stretches. But to count as hyperbolic it has to be larger in size than ε₂ in both, and no such range is 0.05 eV wide. Within that stretch it comes nearest at 3.28 eV, where ε is 1.7 + 9.3i across c and −0.85 + 8.0i along c."]}, "run_times": {"this_property": ["r²SCAN single point with independent-particle optics (4 atoms, 648 k-points, 324-point k-mesh for the optics, 66 bands, k·p interpolation between the k-points): 47 s on 4 vCPUs (Intel Xeon)."]}}